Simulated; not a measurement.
{"formula": "K2BaPbBi2", "space_group": "Pmc2_1", "property": "Bader charges", "method": {"name": "r²SCAN+rVV10, with Bader's analysis of the density", "program": "our DFT code", "known_error": "In our tests on over 100 crystals, our DFT code's and VASP's mean charges of an element differed by 0.01 e in the median, and by about 0.3 e at most, in perchlorates, where our DFT code's match a calculation with all the electrons."}, "notes": ["Sites are numbered by element in the order of the structure's list, and are given only where an element's atoms differ by 0.05 e or more.", "A Bader charge is not an oxidation state: in a salt it's usually smaller, and in an alloy it also counts how the atoms share the space.", "Our own script averages the atoms' charges, and gives any maximum of the density on a bond between two like atoms of a non-metal or metalloid to those atoms.", "The values leave out spin–orbit coupling.", "The remaining notes are on the crystal's structure and ground state.", "Without spin–orbit coupling, the gap in r²SCAN+rVV10 of a compound of Pb, Bi or Po can be far wider than the real one, as it is in PbTe and Bi₂Te₃.", "With spin–orbit coupling a gap in r²SCAN+rVV10 is usually too narrow, so it needn't be nearer the real one than the gap without."], "structure": {"cell": {"a": 5, "b": 10.104, "c": 9.482}, "sites": [["K", "2a", 0, 0.1883, 0], ["K", "2b", 0.5, 0.0806, 0.3253], ["Ba", "2a", 0, 0.4333, 0.4106], ["Pb", "2b", 0.5, 0.2981, 0.7426], ["Bi", "2a", 0, 0.144, 0.6085], ["Bi", "2b", 0.5, 0.4144, 0.1271]], "relaxed_in": "r²SCAN+rVV10", "starting_structure": "a calculated one from the Alexandria database"}, "values": {"mean_charges_e": {"K": 0.73, "Ba": 1.25, "Pb": -0.08, "Bi": -1.31}, "charges_of_unlike_sites_e": {"Bi1": -1.25, "Bi2": -1.38}, "mean_basin_volumes_Å3": {"K": 25.4, "Ba": 32.1, "Pb": 39.5, "Bi": 58.5}}, "ground_state": {"method": "r²SCAN+rVV10", "program": "our DFT code", "energy_above_hull_meV_per_atom": 12, "magnetic_order": "none"}, "notes_on_the_results": {"notes": ["The remaining notes are on the crystal's structure and ground state.", "Spin–orbit coupling takes the ground state's density of states at the Fermi level from 0.00 to 0.06 per eV per atom."]}, "run_times": {"this_property": ["Our DFT code, r²SCAN+rVV10 single point with Bader charges (12 atoms, 90 k-points): 69 s on 4 vCPUs (Intel Xeon)."]}}